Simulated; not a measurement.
{"formula": "Na4Cr3NpS8", "space_group": "R-3m", "property": "orbital make-up of the electronic states", "method": {"name": "r²SCAN, with Löwdin's projections of the states", "program": "our DFT code", "known_error": "In our tests on 61 crystals, our DFT code and VASP agreed within 0.05 eV on a centre and 1 point on a share nine times in ten, but another choice of orbitals often changes a share by 10 to 60% of itself, and typically moves a centre by 0.1 eV, or by 0.3 for an early metal's d and 0.7 for a metal's p."}, "notes": ["Our DFT code projects the states on free atoms' orbitals, made orthogonal by Löwdin's method, and our own script averages over energy, so counts and shares are approximate.", "A shell's centre is the mean energy of the middle 80% of its filled states, over all its element's atoms, and its marks are the means around their 10% and 90% points. Its count includes its share of the bonds, so a formally empty shell has one too.", "In reality the 5f states of Np are much changed by spin–orbit coupling and by correlation, which are left out, so their figures are only a rough guide.", "The shares of the highest filled and the lowest empty state are means over any states that are degenerate with them. Those within 0.3 eV can differ, since a flatter band nearby can outweigh that state.", "The rest of the states lies in shells that aren't named, such as most elements' outer s, or in no orbital, as between the atoms. Most metals' empty p shells aren't projected on, so their neighbours' counts and shares take in part of that weight.", "The d shell of Np is wide enough to take in part of the neighbours' states, so its weight in the filled states can be too high.", "The remaining notes are on the crystal's structure and ground state.", "A partly filled 5f shell has several states in r²SCAN, and a calculation can end in one that is up to 0.1 eV per atom above the lowest, with another gap and another ranking of the magnetic orders.", "The ground state's moments on neptunium are the spins alone, without the orbital moments that spin–orbit coupling brings. The real moments on neptunium, and their order, may be quite different, or they may vanish.", "r²SCAN puts the filled 5f levels of neptunium too high and the empty ones too low, so the real gap may be much wider than r²SCAN's.", "r²SCAN can choose the wrong magnetic order, or give one to a crystal that really has none."], "caution": "The crystal's structure or ground state is in some doubt; see the notes after the results.", "structure": {"cell": {"a": 7.374, "c": 19.755}, "sites": [["Na", "3a", 0, 0, 0], ["Na", "9e", 0.5, 0, 0], ["Cr", "9d", 0.5, 0, 0.5], ["Np", "3b", 0, 0, 0.5], ["S", "6c", 0, 0, 0.2311], ["S", "18h", 0.1546, 0.8454, 0.0945]], "relaxed_in": "r²SCAN", "starting_structure": "a calculated one from the Alexandria database"}, "values": {"filled_shells": {"Cr 3d": {"electrons_per_atom": 4.6, "centre_eV": -3.08, "lower_mark_eV": -5.5, "upper_mark_eV": -1.8}, "Np 6d": {"electrons_per_atom": 2.2, "centre_eV": null, "lower_mark_eV": null, "upper_mark_eV": -2.7}, "Np 5f": {"electrons_per_atom": 4.1, "centre_eV": -0.69, "lower_mark_eV": -2.7, "upper_mark_eV": 0.0}, "S 3p": {"electrons_per_atom": 4.8, "centre_eV": -3.63, "lower_mark_eV": -5.2, "upper_mark_eV": -2.0}}, "shares_within_0.3_eV_of_the_valence_band_top_percent": {"Np 5f": 70, "S 3p": 18, "Cr 3d": 8, "the rest": 4}, "shares_within_0.3_eV_of_the_conduction_band_bottom_percent": {"Cr 3d": 51, "S 3p": 25, "Np 5f": 9, "Np 6d": 2, "the rest": 12}, "shares_of_the_highest_filled_state_percent": {"Np 5f": 80, "S 3p": 14, "Cr 3d": 2, "the rest": 4}, "shares_of_the_lowest_empty_state_percent": {"Cr 3d": 59, "S 3p": 21, "Np 6d": 6, "the rest": 14}}, "ground_state": {"method": "r²SCAN", "program": "our DFT code", "energy_above_hull_meV_per_atom": 55, "magnetic_order": "antiferromagnetic", "kind_of_order_is_decided_in_this_method": false}, "notes_on_the_results": {"notes": ["Part of Np 6d lies far down, among the s bands, which pull its lower mark down to −13.5 eV, and can pull its centre too, which comes out at −5.84 eV, so neither is given as a value.", "Energies are from the valence-band top, and states are counted down to −12 eV, or −17 for Cr 3d, Np 6d and S 3p. A shell may have gaps between its marks, so its centre is a mean and needn't be a level. Weight in a distant band can pull a mark far out, and the centre too.", "The remaining notes are on the crystal's structure and ground state.", "The magnetic order is undecided, since the lowest states are too close to rank with confidence.", "The gap depends on the order: in r²SCAN and on the same k-points, another state, with a net moment of 13.0 μB per formula unit, has no gap.", "The ground state's band edges weren't searched for again with spin–orbit coupling, so its gap with that may be too wide."]}, "run_times": {"this_property": ["Our DFT code, r²SCAN single point with density of states (32 atoms, 5×5×5 k-mesh, 9×9×9 k-mesh for the density of states, spin-polarised): 3.5 min on 16 vCPUs (Intel Xeon)."]}}